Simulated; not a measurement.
{"formula": "Sc2CoCuSn2", "space_group": "P3m1", "property": "magnetic ground state among collinear orders", "method": {"name": "r²SCAN", "program": "dft", "known_error": "On metals of V to Ni other than oxides and halides in our tests, it told rightly whether a magnet has a net moment or is an antiferromagnet in 82 of 96, made strong magnets' net moments 14% too large on average, and gave moments to 13 of 22 that have no magnetic order. Its competing phases and elements may have used any of our builds. Put on one zero, their energies agreed within 0.13 meV per atom in nine of ten, but about one magnetic run in fifty ended in another state."}, "notes": ["The moments are spins alone, and a site's is that within a sphere whose radius is about 0.4 of its atom's shortest bond.", "A label such as Sc1 counts that element's sites, in the structure's order.", "The values with spin–orbit coupling rest on a further run, with no atom moved and the spins started along c. All the others leave it out.", "r²SCAN puts the magnetic metals Cr, Fe and Co too low in energy beside many of their compounds, so one that has been made can seem unstable, most of all where that element is among its competing phases.", "Plain r²SCAN's moments in the antiferromagnetic metals that we tested were about right where the measured ones are large, but 1 to 2 μB too high where those are about 2 μB or less. Plain r²SCAN also gives moments, small or large, to many metals that have no magnetic order."], "caution": "Some of these results are doubtful; see the notes after them.", "structure": {"cell": {"a": 4.39, "c": 6.779}, "sites": [["Sc", "1a", 0, 0, 0], ["Sc", "1a", 0, 0, 0.4893], ["Co", "1b", "1/3", "2/3", 0.1793], ["Cu", "1c", "2/3", "1/3", 0.6629], ["Sn", "1b", "1/3", "2/3", 0.7668], ["Sn", "1c", "2/3", "1/3", 0.2598]], "relaxed_in": "r²SCAN", "starting_structure": "a calculated one, made by putting other elements into a structure from the Materials Project or the Crystallography Open Database and relaxing it with the learned potential PET-OMat"}, "values": {"magnetic_order": "antiferromagnetic", "kind_of_order_is_decided_in_this_method": true, "net_moment_μB_per_formula_unit": 0.0, "site_moments_μB": {"Sc1": [0.04, -0.04], "Co": [1.53, -1.53]}, "with_spin_orbit": {"sizes_of_spin_moments_μB": {"Co": 1.53}}, "without_it_on_the_same_k_points": {"sizes_of_spin_moments_μB": {"Co": 1.53}}, "list_of_orders": [{"order": "the ground state's order (spins opposed in 2/3 of the Co–Co pairs at 4.38 Å and all at 6.79 Å)", "energy_meV_per_magnetic_atom": -72}, {"order": "spins opposed in 2/3 of the Co–Co pairs at 4.38 Å and none at 6.79 Å", "energy_meV_per_magnetic_atom": -63}, {"order": "spins opposed in none of the Co–Co pairs at 4.38 Å and all at 6.79 Å", "energy_meV_per_magnetic_atom": -14.3}, {"order": "parallel spins", "energy_meV_per_magnetic_atom": 0}]}, "ground_state": {"method": "r²SCAN", "program": "dft", "energy_above_hull_meV_per_atom": 41}, "notes_on_the_results": {"notes": ["By their coarse meshes of k-points, the list's energies can be several meV off.", "Spins are opposed in 2/3 of the Co–Co pairs at 4.39 Å. The spins form alternating (011) layers, 3.3 Å apart.", "This is the lowest state found from five collinear starts. The list's distances and energies, per Co, are from rougher runs with fewer k-points, on the structure relaxed from parallel spins. With the two compared states relaxed and with the full k-points, this state lies 77 meV per Co below parallel spins. The list leaves out the state without moments, which lies at +208.", "By our own fit to the orders' energies, the Co–Co pairs at 4.38 Å favour opposed spins, yet this order has 1/3 of them parallel. So a non-collinear order, which this search leaves out, may be lower.", "In its magnetic order, a distortion shifts atoms by up to 0.01 Å, which is averaged out in the structure that is given."]}}